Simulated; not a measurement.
{"subject": "A step of wet etching: the Si–N bond of Si(NHSiH₃)₃–NH₂, attacked in water by H₂O₂, keeping its O–O bond, with 3 further water molecules", "context": "The cluster is a free molecule that stands for one site of silicon nitride, with no lattice to hold it. The etchant is met in peroxide baths. Clusters and etchants are crossed systematically, so this needn't be a workable etch, and one step's rate isn't a film's etch rate.", "cluster_smiles": "[SiH3]N[Si:1](N[SiH3])(N[SiH3])[NH2:2]", "etchant_smiles": "[OH:3]O", "numbered_atoms": "1 is the centre, 2 leaves it, and 3 or an atom like it attacks. Protons on N, O, S and halogens are free to move, so the names are of the starting forms.", "total_charge": 0, "method": {"search": "A learned potential (OrbMol-v2), with a correction for the solvent that we fitted to DFT, searched at random for the complexes, intermediates and saddles, with protons passing directly or by way of the other molecules. It kept only paths on which the named etchant breaks the named bond, though a water may bind the centre too, and which leave the cluster's other bonds whole. So an attack by another of the molecules, on another bond or on a capping group may be faster. Most of that search ran on a quicker network that we taught to copy the potential, which then refined the lowest. All structures are closed shells, so no path by way of radicals, or of the solid's own electrons and holes, was searched.", "structures_and_vibrations": "B3LYP-D4 in PySCF, in a C-PCM continuum of water with SMD's radii (but at least 2 Å for metals), then converged the lowest candidates, followed each saddle downhill to both its ends by relaxations in short steps, and gave the vibrations, by differences of its forces. Its basis is def2-SVP on H to F, and def2-TZVP on heavier atoms without the main groups' f functions, with diffuse functions on N, chalcogens and halogens. Every structure, vibration and energy here is from DFT or beyond. ", "energies": "Final energies are single points by PySCF, in the def2-TZVPD basis with density fitting, in SMD's continuum of water at 25 °C, with SMD18's radii for Br and I and at least 2 Å for each metal. Elements past Kr have def2's scalar-relativistic core potentials, and there is no other relativity, no spin–orbit coupling and no counterpoise correction. The second continuum is C-PCM, with 1.2 times the van der Waals radii (1.32 Å for H, and at least 2.4 Å for metals) and no surface tensions. The values in a vacuum are on the same structures. There most ions with two or more negative charges don't bind their last electrons, which only the basis holds in. CCSD(T) is a composite estimate of its basis limit in a vacuum, with ωB97M-V's solvation energy added: Hartree–Fock in quadruple zeta, MP2's correlation extrapolated from triple and quadruple zeta (both by PySCF), and Psi4's DLPNO-CCSD(T) less its local MP2 in triple zeta, with its normal cut-offs, but for a tight one on pairs and looser ones on triples. The bases are jun-cc-pV(n+d)Z for H, B to F and Al to Cl, cc-pwCVnZ for the d block, and aug-cc-pwCVnZ less its highest diffuse shell for the heavier p block, with core potentials from Cu on. The d block's outer cores and the heavier p block's d shells are correlated, and other cores are frozen. On 14 small reactions of ours, the local approximation was 0.014 eV (0.6% of their mean size) from canonical CCSD(T) on average, and at most 0.04 eV (3%), and bound every complex a little too weakly. ωB97M-V was repeated in def2-QZVPPD, as a check of the basis. Psi4 repeated ωB97M-V as a second code, with PCMSolver's IEF-PCM on the same spheres, in the median of five tilings. It began from PySCF's orbitals in a small basis, and took from PySCF SMD's surface tensions and any core potentials' integrals.", "charges_and_bond_orders": "Charges, Wiberg's bond orders (both in intrinsic atomic orbitals) and frontier levels are ωB97M-V's in SMD. Atoms are numbered by their lines in that point's own structure, and angles are in degrees.", "free_energies": "A free energy adds to each method's energy the zero-point and thermal terms of a rigid rotor and harmonic oscillator, with Grimme's free-rotor entropy for soft modes, at 1 mol/L. Each state is the lowest arrangement that was found for it, with no symmetry number or entropy of conformers, so values are for one bond. Changes of conformer and of hydrogen bonds, the moves of protons away from an intermediate's centre or within the reactants' and products' complexes, and a metal's uptake of water are all taken to be fast.", "barriers_and_rates": "The barrier is the largest rise in free energy along the path, from the separate reactants, their complex, or any intermediate that is reached before that rise's top. B3LYP-D4, with estimated thermal terms, judges which minima off the path are so reached. But where such a minimum seemed deep enough to raise the barrier, and its way in lay within about 30 kJ/mol of that top, ωB97M-V at 25 °C settles it for all methods. Every method's barrier is along the path that is lowest by ωB97M-V, which needn't be its own lowest. Rates are Eyring's, with no tunnelling or recrossing. The continuum is that of pure water at 25 °C at every temperature, which is a rough stand-in for a hot or concentrated bath, and its own entropy is counted in the energy. Bringing molecules together costs a gas's entropy here, so a barrier from the separate reactants probably grows too fast with temperature, by roughly 15 kJ/mol in 100 K, and these rates give no reliable activation energy."}, "known_errors": "These calculations missed their check against measurements, in every method. On 31 measured rates of molecules in water, ωB97M-V's barriers are 13 kJ/mol (17%) off on average, which is over a hundredfold in rate. It orders 49 of 53 clearly different pairs of molecules' rates rightly, but its differences are about as far off as the measured ones are large. Against 19 etch rates of Si, Ge and their compounds, each taken as one site's barrier, it's 27 kJ/mol (30%) off, and orders only 16 of 21 clear pairs rightly, so it doesn't predict selectivities. Its 22 activation energies are 30 kJ/mol (51%) too low on average. No molecule tested an oxidation, fluoride's attack on Si, or any bond of Si or Ge but Si–O, and nothing tested HfO₂, ZrO₂, a low-k film or any III–V compound but AlN. For Si–N bonds, ωB97M-V's barriers are 38 kJ/mol (40%) too low on average against six etch rates of silicon nitride, and they wrongly make it faster than silica in dilute HF. In our own tests, three new searches in place of the one, with an earlier and less thorough way of following them up, moved 102 barriers by 4 kJ/mol (6%) on average, 13 of them by over 10, and by at most 26. Converging and vibrating the structures again in a triple-zeta basis on every atom moved 21 smaller cases' barriers by 1.2 kJ/mol (1.4%) on average, and by at most 4. The forces leave out the grid's response. Adding it, on a finer grid, moved 34 structures' free energies by 0.3 kJ/mol on average (0.4% of a typical barrier), and by at most 3.", "separate_reactants": {"about": "The zero of every level is the cluster alone at 1 mol/L, and the etchant together with its waters at 1 mol/L, each in the continuum.", "cluster": {"centre": "Si2", "centre's_charge": 1.76, "centre's_neighbours": [{"atoms": "Si2–N1", "group": "NH₂, which leaves", "length_ang": 1.716, "bond_order": 0.82, "charge": -1.05, "hydrogen_bonds_accepted": 0}, {"atoms": "Si2–N3", "group": "NH(Si)", "length_ang": 1.729, "bond_order": 0.73, "charge": -1.2, "hydrogen_bonds_accepted": 0, "angle_from_the_leaving_atom": 116}, {"atoms": "Si2–N5", "group": "NH(Si)", "length_ang": 1.72, "bond_order": 0.76, "charge": -1.19, "hydrogen_bonds_accepted": 0, "angle_from_the_leaving_atom": 109}, {"atoms": "Si2–N7", "group": "NH(Si)", "length_ang": 1.724, "bond_order": 0.75, "charge": -1.2, "hydrogen_bonds_accepted": 0, "angle_from_the_leaving_atom": 110}], "highest_filled_eV": -9.426, "lowest_empty_eV": 0.859}, "etchant_with_its_waters": {"molecules": "H₂O₂ + 3 H₂O", "highest_filled_eV": -10.452}}, "mechanism": "associative: the centre takes a new group, and the bond breaks afterwards", "lowest_path_found": [{"point": "the reactants' complex", "molecules": "Si₄H₁₄N₄ + H₂O₂ + 3 H₂O", "free_energy_at_25_C_kJ_per_mol": {"ωB97M-V": 24.8, "PBE0-D3(BJ)": 14.8, "r²SCAN-D4": 15.5, "LC-ωPBE-D3(BJ)": 23.9, "ωB97M-V in C-PCM": 26.6}, "energy_without_thermal_terms_by_ωB97M-V_kJ_per_mol": -41.1, "centre": "Si3", "centre's_charge": 1.75, "centre's_neighbours": [{"atoms": "Si3–N8", "group": "NH₂, which leaves", "length_ang": 1.737, "bond_order": 0.76, "charge": -1.0, "hydrogen_bonds_accepted": 1}, {"atoms": "Si3–N2", "group": "NH(Si)", "length_ang": 1.734, "bond_order": 0.75, "charge": -1.17, "hydrogen_bonds_accepted": 1, "angle_from_the_leaving_atom": 108}, {"atoms": "Si3–N4", "group": "NH(Si)", "length_ang": 1.71, "bond_order": 0.78, "charge": -1.2, "hydrogen_bonds_accepted": 0, "angle_from_the_leaving_atom": 110}, {"atoms": "Si3–N6", "group": "NH(Si)", "length_ang": 1.726, "bond_order": 0.76, "charge": -1.19, "hydrogen_bonds_accepted": 0, "angle_from_the_leaving_atom": 112}]}, {"point": "saddle 1", "what": "Between the two ends of its descents, Si3–O9 forms.", "unstable_mode_per_cm": "68i", "that_mode_mostly_changes": ["Si3–O9"], "free_energy_at_25_C_kJ_per_mol": {"ωB97M-V": 54.1, "PBE0-D3(BJ)": 54.1, "r²SCAN-D4": 44.2, "LC-ωPBE-D3(BJ)": 55.4, "ωB97M-V in C-PCM": 60.1}, "energy_without_thermal_terms_by_ωB97M-V_kJ_per_mol": -13.7, "centre": "Si3", "centre's_charge": 1.74, "centre's_neighbours": [{"atoms": "Si3–N8", "group": "NH₃, which leaves", "length_ang": 1.84, "bond_order": 0.56, "charge": -0.79, "hydrogen_bonds_accepted": 0}, {"atoms": "Si3–N2", "group": "NH(Si)", "length_ang": 1.707, "bond_order": 0.81, "charge": -1.17, "hydrogen_bonds_accepted": 0, "angle_from_the_leaving_atom": 113}, {"atoms": "Si3–N4", "group": "NH(Si)", "length_ang": 1.706, "bond_order": 0.82, "charge": -1.17, "hydrogen_bonds_accepted": 0, "angle_from_the_leaving_atom": 112}, {"atoms": "Si3–N6", "group": "NH(Si)", "length_ang": 1.737, "bond_order": 0.75, "charge": -1.19, "hydrogen_bonds_accepted": 0, "angle_from_the_leaving_atom": 99}, {"atoms": "Si3–O9", "group": "O(O)", "length_ang": 2.511, "bond_order": 0.14, "charge": -0.55, "hydrogen_bonds_accepted": 2, "angle_from_the_leaving_atom": 75}]}, {"point": "intermediate 1", "what": "an adduct", "molecules": "Si₄H₁₆N₄O₂ + 3 H₂O", "free_energy_at_25_C_kJ_per_mol": {"ωB97M-V": 13.8, "PBE0-D3(BJ)": 13.2, "r²SCAN-D4": 5.2, "LC-ωPBE-D3(BJ)": 13.6, "ωB97M-V in C-PCM": 17.5}, "energy_without_thermal_terms_by_ωB97M-V_kJ_per_mol": -61.5, "centre": "Si3", "centre's_charge": 1.69, "centre's_neighbours": [{"atoms": "Si3–N8", "group": "NH₃, which leaves", "length_ang": 2.0, "bond_order": 0.43, "charge": -0.77, "hydrogen_bonds_accepted": 0}, {"atoms": "Si3–N2", "group": "NH(Si)", "length_ang": 1.763, "bond_order": 0.69, "charge": -1.17, "hydrogen_bonds_accepted": 1, "angle_from_the_leaving_atom": 91}, {"atoms": "Si3–N4", "group": "NH(Si)", "length_ang": 1.754, "bond_order": 0.74, "charge": -1.15, "hydrogen_bonds_accepted": 1, "angle_from_the_leaving_atom": 89}, {"atoms": "Si3–N6", "group": "NH(Si)", "length_ang": 1.734, "bond_order": 0.78, "charge": -1.16, "hydrogen_bonds_accepted": 0, "angle_from_the_leaving_atom": 90}, {"atoms": "Si3–O9", "group": "O(O)", "length_ang": 1.816, "bond_order": 0.49, "charge": -0.54, "hydrogen_bonds_accepted": 0, "angle_from_the_leaving_atom": 175}]}, {"point": "saddle 2", "what": "Between the two ends of its descents, Si3–N8 breaks.", "unstable_mode_per_cm": "116i", "that_mode_mostly_changes": ["Si3–N8"], "free_energy_at_25_C_kJ_per_mol": {"ωB97M-V": 16.8, "PBE0-D3(BJ)": 24.1, "r²SCAN-D4": 11.6, "LC-ωPBE-D3(BJ)": 25.2, "ωB97M-V in C-PCM": 14.5}, "energy_without_thermal_terms_by_ωB97M-V_kJ_per_mol": -43.6, "centre": "Si3", "centre's_charge": 1.75, "centre's_neighbours": [{"atoms": "Si3–N8", "group": "NH₃, which leaves", "length_ang": 2.592, "bond_order": 0.16, "charge": -0.82, "hydrogen_bonds_accepted": 0}, {"atoms": "Si3–N2", "group": "NH(Si)", "length_ang": 1.719, "bond_order": 0.77, "charge": -1.18, "hydrogen_bonds_accepted": 0, "angle_from_the_leaving_atom": 81}, {"atoms": "Si3–N4", "group": "NH(Si)", "length_ang": 1.716, "bond_order": 0.78, "charge": -1.19, "hydrogen_bonds_accepted": 0, "angle_from_the_leaving_atom": 84}, {"atoms": "Si3–N6", "group": "NH(Si)", "length_ang": 1.718, "bond_order": 0.79, "charge": -1.18, "hydrogen_bonds_accepted": 0, "angle_from_the_leaving_atom": 80}, {"atoms": "Si3–O9", "group": "O(O)", "length_ang": 1.744, "bond_order": 0.56, "charge": -0.53, "hydrogen_bonds_accepted": 1, "angle_from_the_leaving_atom": 174}]}, {"point": "the products' complex", "molecules": "Si₄H₁₃N₃O₂ + NH₃ + 3 H₂O", "free_energy_at_25_C_kJ_per_mol": {"ωB97M-V": -20.5, "PBE0-D3(BJ)": -22.9, "r²SCAN-D4": -32.5, "LC-ωPBE-D3(BJ)": -18.2, "ωB97M-V in C-PCM": -22.6}, "energy_without_thermal_terms_by_ωB97M-V_kJ_per_mol": -71.3, "centre": "Si3", "centre's_charge": 1.78, "centre's_neighbours": [{"atoms": "Si3–N8", "group": "NH₃, which leaves", "length_ang": 4.033, "bond_order": 0, "charge": -0.79, "hydrogen_bonds_accepted": 1}, {"atoms": "Si3–N2", "group": "NH(Si)", "length_ang": 1.708, "bond_order": 0.78, "charge": -1.19, "hydrogen_bonds_accepted": 0}, {"atoms": "Si3–N4", "group": "NH(Si)", "length_ang": 1.7, "bond_order": 0.82, "charge": -1.19, "hydrogen_bonds_accepted": 0}, {"atoms": "Si3–N6", "group": "NH(Si)", "length_ang": 1.709, "bond_order": 0.78, "charge": -1.19, "hydrogen_bonds_accepted": 0}, {"atoms": "Si3–O10", "group": "O(O)", "length_ang": 1.696, "bond_order": 0.63, "charge": -0.54, "hydrogen_bonds_accepted": 1}]}], "barrier": {"at_25_C_kJ_per_mol": {"ωB97M-V": 54.1, "PBE0-D3(BJ)": 54.1, "r²SCAN-D4": 44.2, "LC-ωPBE-D3(BJ)": 55.4, "ωB97M-V in C-PCM": 60.1}, "range_over_the_methods_kJ_per_mol": 15.9, "that_range_as_percent_of_ωB97M-V's_barrier": 29, "by_ωB97M-V_it_runs": "from the separate reactants to saddle 1", "its_parts_by_ωB97M-V_kJ_per_mol": {"energy_in_a_vacuum": -38.8, "the_continuum": 25.1, "zero_point_energy": 11.7, "thermal_enthalpy": -2.1, "minus_T_times_entropy": 58.1}, "the_same_rise_by_the_structures'_B3LYP-D4_kJ_per_mol": 56.4, "the_same_rise_in_repeats_kJ_per_mol": {"ωB97M-V/def2-QZVPPD": 57.6, "ωB97M-V by Psi4": 54.0}}, "rates": [{"celsius": 25, "barrier_by_ωB97M-V_kJ_per_mol": 54.1, "log10_of_the_rate_per_second_with_1_mol_per_L_of_etchant": {"ωB97M-V": 3.3, "PBE0-D3(BJ)": 3.3, "r²SCAN-D4": 5.0, "LC-ωPBE-D3(BJ)": 3.1, "ωB97M-V in C-PCM": 2.3}, "log10_of_the_dilute_rate_constant_from_the_separate_reactants_by_ωB97M-V_L_per_mol_s": 3.3}, {"celsius": 80, "barrier_by_ωB97M-V_kJ_per_mol": 65.5, "log10_of_the_rate_per_second_with_1_mol_per_L_of_etchant": {"ωB97M-V": 3.2, "PBE0-D3(BJ)": 3.2, "r²SCAN-D4": 4.6, "LC-ωPBE-D3(BJ)": 3.0, "ωB97M-V in C-PCM": 2.3}}], "net_reaction": {"about": "That bond's reaction with the neutral reagent, between separate molecules in the continuum with no explicit water, each at 1 mol/L but for water, which is pure. Against eight measured equilibria, ωB97M-V's net reactions are 28 kJ/mol (109%) too favourable for the four in which HF replaces a borate's OH, and 6 (47%) off on average for the rest.", "smiles": "N[Si](N[SiH3])(N[SiH3])N[SiH3] + OO >> N + OO[Si](N[SiH3])(N[SiH3])N[SiH3]", "free_energy_at_25_C_kJ_per_mol": {"ωB97M-V": -33.4, "PBE0-D3(BJ)": -29.2, "r²SCAN-D4": -38.0, "LC-ωPBE-D3(BJ)": -28.0, "CCSD(T)": -34.2, "ωB97M-V in C-PCM": -38.5}, "energy_without_thermal_terms_by_ωB97M-V_kJ_per_mol": -35.2}, "other_saddles_or_held_points": {"about": "These are the structures' own B3LYP-D4 energies, with no thermal terms, above the reactants' complex. None is on the paths above.", "list": [{"between": ["the products' complex", "an adduct"], "is_a_saddle": true, "energy_kJ_per_mol": 42.3, "changing_bonds_ang": ["Si–N 3.04"]}, {"between": ["an adduct", "an adduct"], "is_a_saddle": true, "energy_kJ_per_mol": 59.5, "changing_bonds_ang": ["N–H 1.18", "O–H 1.37"]}, {"between": ["an adduct", "an adduct"], "is_a_saddle": true, "energy_kJ_per_mol": 61.9, "changing_bonds_ang": ["Si–O 2.74"]}, {"between": ["the reactants' complex", "an adduct"], "is_a_saddle": true, "energy_kJ_per_mol": 67.1, "changing_bonds_ang": ["Si–O 2.29", "O–H 1.29", "O–H 1.14"]}]}, "starts_in_the_search": 10445, "series": ["Si–NH₂, with NH₂ or NHSiH₃ on the centre, in which what changes is the number of NHSiH₃ groups on the centre", "Si(NHSiH₃)₃–NH₂ with each etchant"], "structures_ang": {"the separate cluster": ["N -1.683 1.967 0.838", "Si -0.598 0.756 0.290", "N 0.693 1.296 -0.725", "Si 1.184 0.576 -2.216", "N 0.126 0.011 1.661", "Si 1.791 -0.418 1.836", "N -1.451 -0.433 -0.621", "Si -1.485 -2.130 -0.303", "H -1.323 2.717 1.427", "H -2.371 2.342 0.186", "H 1.184 2.150 -0.459", "H 2.419 1.266 -2.667", "H 1.474 -0.873 -2.068", "H 0.166 0.707 -3.294", "H -0.473 -0.176 2.466", "H 2.691 0.764 1.925", "H 2.274 -1.250 0.705", "H 1.926 -1.196 3.094", "H -2.026 -0.116 -1.403", "H -2.265 -2.776 -1.390", "H -2.129 -2.464 0.996", "H -0.123 -2.722 -0.276"], "the reactants' complex": ["Si -0.771 2.687 0.179", "N 0.535 1.602 0.584", "Si 0.251 -0.025 1.114", "N -1.095 -0.640 0.258", "Si -2.587 -1.166 0.948", "N -0.137 -0.053 2.796", "Si 0.137 -1.278 3.982", "N 1.662 -0.974 0.757", "O -1.131 -0.838 -2.744", "O -0.216 -1.766 -3.362", "O -0.239 1.489 -3.738", "O 2.028 -1.300 -1.955", "O 1.897 1.469 -2.043", "H -0.197 4.050 0.068", "H -1.844 2.702 1.207", "H -1.384 2.303 -1.113", "H 1.322 2.071 1.041", "H -1.027 -0.718 -0.765", "H -3.460 -1.619 -0.164", "H -3.289 -0.085 1.688", "H -2.411 -2.297 1.898", "H -0.612 0.785 3.139", "H 0.472 -2.539 3.278", "H -1.078 -1.481 4.813", "H 1.257 -0.952 4.906", "H 1.624 -1.942 1.081", "H 2.551 -0.578 1.072", "H -0.863 0.041 -3.142", "H 0.614 -1.655 -2.820", "H -0.833 2.211 -3.482", "H 0.545 1.577 -3.134", "H 2.792 -1.877 -2.103", "H 1.908 -1.239 -0.958", "H 2.093 0.509 -2.134", "H 1.483 1.527 -1.152"], "saddle 1": ["Si -0.463 2.363 -1.615", "N -0.576 0.892 -0.710", "Si 0.691 -0.229 -0.482", "N 0.411 -1.884 -0.790", "Si -0.981 -2.851 -0.443", "N 1.913 0.279 -1.609", "Si 2.043 -0.061 -3.298", "N 1.626 0.036 1.081", "O -0.939 -0.792 1.343", "O -0.271 -1.409 2.479", "O -3.536 -1.089 1.906", "O 1.146 2.666 2.060", "O -1.319 1.608 2.463", "H -0.246 2.138 -3.066", "H 0.631 3.248 -1.135", "H -1.755 3.075 -1.439", "H -1.441 0.762 -0.190", "H 1.121 -2.344 -1.360", "H -1.022 -3.440 0.923", "H -2.262 -2.170 -0.737", "H -0.879 -4.017 -1.366", "H 2.672 0.848 -1.231", "H 2.507 1.143 -4.033", "H 0.711 -0.474 -3.803", "H 3.002 -1.162 -3.596", "H 1.225 -0.556 1.833", "H 2.621 -0.198 0.991", "H -1.536 1.438 3.392", "H -0.347 -2.363 2.287", "H -2.569 -1.005 1.665", "H -3.841 -1.880 1.438", "H 1.563 1.028 1.408", "H 1.080 3.315 1.343", "H -1.193 0.703 2.050", "H 0.211 2.384 2.242"], "intermediate 1": ["Si 2.115 -1.061 -1.805", "N 0.645 -0.466 -1.109", "Si 0.447 -0.045 0.591", "N -1.152 0.489 1.078", "Si -2.001 -0.295 2.384", "N 1.819 -0.188 1.642", "Si 2.404 -1.605 2.445", "N 0.947 1.856 0.223", "O 0.049 -1.749 1.075", "O -0.705 -2.472 0.071", "O -2.933 -0.170 -1.115", "O -1.470 0.843 -3.170", "O -0.754 3.107 -1.803", "H 1.880 -1.325 -3.246", "H 2.515 -2.318 -1.129", "H 3.259 -0.112 -1.696", "H 0.112 0.116 -1.761", "H -1.350 1.488 1.023", "H -3.038 0.672 2.837", "H -1.139 -0.605 3.552", "H -2.697 -1.532 1.964", "H 2.343 0.657 1.865", "H 1.498 -2.147 3.489", "H 2.762 -2.713 1.526", "H 3.656 -1.186 3.138", "H 1.895 1.923 -0.159", "H 0.323 2.310 -0.471", "H -0.385 -2.011 -0.748", "H 0.931 2.445 1.062", "H -2.971 -1.138 -1.139", "H -2.307 0.032 -0.376", "H -2.076 0.425 -2.506", "H -2.006 0.977 -3.966", "H -1.569 3.469 -1.424", "H -1.048 2.329 -2.340"], "saddle 2": ["Si -1.461 -0.948 1.811", "N -0.880 -1.438 0.261", "Si 0.378 -0.711 -0.657", "N 1.931 -0.644 0.071", "Si 2.787 -1.775 1.042", "N 0.266 -0.752 -2.371", "Si -0.726 0.275 -3.346", "N 0.966 -3.200 -1.079", "O -0.192 0.918 -0.403", "O 0.822 1.924 -0.644", "O 0.950 2.782 1.882", "O -2.467 2.370 -0.184", "O -1.719 3.125 2.341", "H -0.399 -0.211 2.536", "H -2.662 -0.072 1.751", "H -1.839 -2.157 2.589", "H -1.981 4.046 2.490", "H 2.337 0.293 0.038", "H 3.716 -1.019 1.921", "H 1.860 -2.570 1.889", "H 3.602 -2.746 0.262", "H 0.734 -1.506 -2.867", "H -0.735 -0.296 -4.717", "H -0.232 1.673 -3.435", "H -2.126 0.335 -2.851", "H 0.186 -3.539 -1.646", "H 1.013 -3.820 -0.267", "H -1.693 1.772 -0.329", "H 0.934 2.295 0.279", "H -0.001 2.964 2.103", "H 1.406 3.628 2.003", "H -2.079 2.893 1.448", "H -3.240 1.785 -0.191", "H -1.271 -2.305 -0.104", "H 1.814 -3.371 -1.625"], "the products' complex": ["Si 0.236 -2.076 2.702", "N 0.330 -0.638 1.742", "Si 0.344 -0.537 0.037", "N 1.824 0.113 -0.487", "Si 3.224 0.430 0.477", "N -0.035 -2.054 -0.653", "Si -1.583 -2.817 -0.823", "N -2.722 1.243 1.960", "O -0.925 1.701 0.141", "O -0.940 0.414 -0.530", "O 1.477 1.649 -3.191", "O 0.832 3.452 -1.119", "O -1.163 0.639 -3.285", "H 0.305 -1.665 4.125", "H 1.354 -3.010 2.412", "H -1.029 -2.823 2.478", "H 0.384 0.237 2.264", "H 1.847 0.486 -1.443", "H 2.995 1.481 1.505", "H 3.680 -0.789 1.190", "H 4.302 0.894 -0.432", "H 1.594 3.558 -0.530", "H -2.136 -2.680 -2.197", "H -2.519 -2.176 0.128", "H -1.477 -4.267 -0.522", "H -3.199 0.364 1.745", "H -2.286 1.125 2.878", "H -3.445 1.959 2.061", "H -1.665 1.560 0.884", "H 1.304 2.339 -2.513", "H 0.593 1.248 -3.339", "H -1.287 -0.268 -3.605", "H 0.216 2.865 -0.627", "H -1.173 0.560 -2.304", "H 0.742 -2.517 -1.129"]}, "run_times": ["search by a learned potential (OrbMol-v2) plus a model of solvation (35 atoms): 842 s on 32 vCPUs (AMD EPYC).", "convergence of saddles, with the descents to their ends, by B3LYP-D4 in C-PCM water, in PySCF, 6 runs (35 atoms): 752 to 1,301 s each on 16 vCPUs (AMD EPYC, Intel Xeon).", "relaxation of the lowest candidates by B3LYP-D4 in C-PCM water, in PySCF, 3 runs (35 atoms): 728 to 918 s each on 16 vCPUs (AMD EPYC).", "vibrations by B3LYP-D4 in C-PCM water, in PySCF, 5 runs (35 atoms): 1,015 to 1,707 s each on 32 vCPUs (AMD EPYC, Intel Xeon).", "def2-TZVPD single points in PySCF, in four functionals in SMD water, and in ωB97M-V also in C-PCM and a vacuum, 9 runs (35 atoms): 793 to 1,192 s each on 8 vCPUs (AMD EPYC, Intel Xeon).", "search by a learned potential (OrbMol-v2) plus a model of solvation, 3 runs (13 to 22 atoms): 121 to 445 s each on 16 vCPUs (AMD EPYC).", "relaxation of the lowest candidates by B3LYP-D4 in C-PCM water, in PySCF, 2 runs (22 atoms): 266 to 413 s each on 8 vCPUs (AMD EPYC).", "vibrations by B3LYP-D4 in C-PCM water, in PySCF, 2 runs (22 atoms): 411 to 444 s each on 16 vCPUs (AMD EPYC).", "relaxation of the lowest candidates by B3LYP-D4 in C-PCM water, in PySCF, 3 runs (4 to 13 atoms): 19 to 130 s each on 4 vCPUs (AMD EPYC, Intel Xeon).", "vibrations by B3LYP-D4 in C-PCM water, in PySCF, 3 runs (4 to 13 atoms): 12 to 184 s each on 4 vCPUs (AMD EPYC, Intel Xeon).", "search by a learned potential (OrbMol-v2) plus a model of solvation, 2 runs (4 atoms): 14 to 60 s each on 4 vCPUs (AMD EPYC).", "ωB97M-V/def2-QZVPPD single point in SMD water, in PySCF, 5 runs (35 atoms): 324 to 808 s each on 32 vCPUs (AMD EPYC, Intel Xeon).", "def2-TZVPD single points in PySCF, in four functionals in SMD water, and in ωB97M-V also in C-PCM and a vacuum, 5 runs (4 to 22 atoms): 14 to 430 s each on 4 vCPUs (AMD EPYC, Intel Xeon).", "ωB97M-V/def2-QZVPPD single point in SMD water, in PySCF (22 atoms): 180 s on 8 vCPUs (AMD EPYC).", "ωB97M-V/def2-QZVPPD single point in SMD water, in PySCF (13 atoms): 65 s on 4 vCPUs (AMD EPYC)."]}